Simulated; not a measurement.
{"formula": "Pd2Cu3Zn3", "space_group": "Pmmm", "property": "Bader charges", "method": {"name": "r²SCAN, with Bader's analysis of the density", "program": "our DFT code", "known_error": "In our tests on over 100 crystals, our DFT code's and VASP's mean charges of an element differed by 0.01 e in the median, and by about 0.3 e at most, in perchlorates, where our DFT code's match a calculation with all the electrons."}, "notes": ["Sites are numbered by element in the order of the structure's list, and are given only where an element's atoms differ by 0.05 e or more.", "A Bader charge is not an oxidation state: in a salt it's usually smaller, and in an alloy it also counts how the atoms share the space.", "Our own script averages the atoms' charges, and gives any maximum of the density on a bond between two like atoms of a non-metal or metalloid to those atoms.", "Electrons between the atoms, as in an electride, count as an atom's unless the density has a maximum there."], "structure": {"cell": {"a": 3.76, "b": 3.794, "c": 7.297}, "sites": [["Pd", "2q", 0, 0, 0.2514], ["Cu", "1e", 0, 0.5, 0], ["Cu", "2t", 0.5, 0.5, 0.2455], ["Zn", "1b", 0.5, 0, 0], ["Zn", "1d", 0.5, 0, 0.5], ["Zn", "1g", 0, 0.5, 0.5]], "relaxed_in": "r²SCAN", "starting_structure": "a calculated one from the Alexandria database"}, "values": {"mean_charges_e": {"Pd": -0.53, "Cu": 0.02, "Zn": 0.33}, "charges_of_unlike_sites_e": {"Zn1": 0.37, "Zn2": 0.32, "Zn3": 0.3}, "mean_basin_volumes_Å3": {"Pd": 16.5, "Cu": 12.0, "Zn": 11.7}}, "ground_state": {"method": "r²SCAN", "program": "our DFT code", "energy_above_hull_meV_per_atom": 32, "magnetic_order": "none"}, "run_times": {"this_property": ["Our DFT code, r²SCAN single point with Bader charges (8 atoms, 810 k-points): 40 s on 4 vCPUs (AMD EPYC)."]}}